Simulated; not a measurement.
{"formula": "LaIr4Ga6", "space_group": "P-6m2", "property": "plasma frequency and Fermi velocity", "method": {"name": "r²SCAN", "program": "The DFT code and BoltzTraP2 26.3.1", "known_error": "In our tests on 28 metals, its plasma frequencies missed the measured ones by 13% in the median and were mostly too high, most of all in the magnets Fe and FeSn, at 1.7 and 2.6 times the measured."}, "notes": ["BoltzTraP2 interpolated the bands from 252 irreducible k-points. The sums over the Fermi surface are at 300 K, without spin–orbit coupling. The plasma frequency is Drude's, unscreened. All electrons are taken to have one mean free path λ, which isn't calculated. Correlations that make electrons heavier are left out."], "structure": {"cell": {"a": 7.346, "c": 3.953}, "sites": [["La", "1a", 0, 0, 0], ["Ir", "1c", "1/3", "2/3", 0], ["Ir", "3k", 0.7953, 0.2047, 0.5], ["Ga", "3j", 0.5327, 0.4673, 0], ["Ga", "3k", 0.1964, 0.8036, 0.5]], "relaxed_in": "r²SCAN", "starting_structure": "a calculated one from the Alexandria database"}, "values": {"plasma_frequency_eV": 4.12, "rms_fermi_velocity_1e5_m_per_s": 5.29, "resistivity_times_mean_free_path_1e-16_ohm_m2": 16.5, "lowest_plasma_frequency_eV": 3.01, "highest_plasma_frequency_eV": 5.72, "resistivity_times_mean_free_path_along_best_axis_1e-16_ohm_m2": 9.18, "resistivity_times_mean_free_path_along_worst_axis_1e-16_ohm_m2": 27.4}, "ground_state": {"method": "r²SCAN", "program": "dft", "energy_above_hull_meV_per_atom": 34, "magnetic_order": "none"}, "notes_on_the_results": {"notes": ["The plasma frequency is 3.01 eV in the ab plane and 5.72 along c, with a root mean square of 4.12. On their own k-mesh, these sums have 0.39 states per eV and atom at the Fermi level.", "The resistivity times λ is 27.4 × 10⁻¹⁶ Ω m² in the ab plane and 9.18 along c, with a harmonic mean of 16.5."]}, "run_times": {"this_property": ["r²SCAN single point with band energies (11 atoms, 270 k-points, bands at 56 k-points): 27 s on 4 vCPUs (AMD EPYC).", "r²SCAN single point with band energies, 4 runs (11 atoms, 270 k-points): from 14 s (bands at 108 k-points) to 29 s (bands at 320 k-points) on 16 vCPUs (AMD EPYC), summing to 93 s.", "BoltzTraP2, band interpolation and Boltzmann transport, 3 runs (11 atoms, 7 bands): from 5 s (56 irreducible k-points) to 8 s (252 irreducible k-points) on 4 vCPUs (AMD EPYC), summing to 18 s.", "Together these used 28 vCPU-minutes."]}}